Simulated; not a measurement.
{"formula": "Li3Nb4O12", "space_group": "P1", "property": "dielectric response", "method": {"name": "r²SCAN finite displacements for the vibrations and the Born charges, by forces and Berry phases, and HSE06 perturbation theory for the electronic permittivity, at 0 K, in its magnetic order", "program": "dft", "known_error": "In our tests of this method on magnetic insulators in which HSE06 gave a value, most of them with a U, the electronic permittivity was typically 5% from the measured one (12 crystals, whose mean errors reached 10%), and the static one typically 7% (15, many measured at room temperature, whose mean errors reached 21%)."}, "notes": ["Those differ slightly, which adds to the error of any difference between the runs, and can by itself fail a check.", "Perturbation theory here doesn't take r²SCAN with spin, so the electronic permittivity is HSE06's, on the same structure.", "The indices and the reflectance, at normal incidence, hold well below the gap and above the vibrations, and the polarisability is by Clausius and Mossotti's relation. A single permittivity is a mean over directions, and the single index and the reflectance follow from the mean electronic permittivity. The principal indices are listed lowest first, and the birefringence is their spread.", "Tensors have x along a and y in the plane of a and b, and a Born tensor is that of the atom at its site's listed position, with a row for each direction of the field. An element's sites are numbered in the structure's order.", "The listed frequencies are harmonic, at Γ and transverse, with each degenerate set given once. Stability away from Γ wasn't calculated.", "The static permittivity is for a cell that keeps its shape, so it leaves out any part from a piezoelectric strain.", "The remaining notes are on the crystal's structure and ground state.", "Where the moments lie on non-metals, the gap in r²SCAN can be far narrower than a hybrid functional's.", "r²SCAN can choose the wrong magnetic order, or give one to a crystal that really has none."], "caution": "Some of these results are doubtful; see the notes after them.", "structure": {"cell": {"a": 5.144, "b": 5.172, "c": 9.713, "alpha": 75.17, "beta": 75.68, "gamma": 60.6}, "sites": [["Li", "1a", 0, 0, 0], ["Li", "1a", 0.2586, 0.2603, 0.241], ["Li", "1a", 0.7342, 0.7717, 0.7417], ["Nb", "1a", 0.0666, 0.1506, 0.6737], ["Nb", "1a", 0.3401, 0.3747, 0.9182], ["Nb", "1a", 0.6148, 0.6181, 0.1674], ["Nb", "1a", 0.8782, 0.8715, 0.404], ["O", "1a", 0.0699, 0.4905, 0.5646], ["O", "1a", 0.0906, 0.7401, 0.82], ["O", "1a", 0.2409, 0.8649, 0.3079], ["O", "1a", 0.3356, 0.106, 0.8185], ["O", "1a", 0.3516, 0.5954, 0.0679], ["O", "1a", 0.4881, 0.89, 0.5723], ["O", "1a", 0.6012, 0.9837, 0.0635], ["O", "1a", 0.6086, 0.2311, 0.3081], ["O", "1a", 0.7254, 0.3588, 0.8178], ["O", "1a", 0.8619, 0.6031, 0.3103], ["O", "1a", 0.8645, 0.0648, 0.5705], ["O", "1a", 0.988, 0.3523, 0.066]], "relaxed_in": "r²SCAN", "starting_structure": "a calculated one from the Materials Project"}, "values": {"static_permittivity": 39.2, "electronic_permittivity": 4.75, "ionic_permittivity": 34.4, "refractive_index": 2.18, "principal_refractive_indices": [2.138, 2.149, 2.247], "birefringence": 0.109, "reflectance_below_the_gap": 0.138, "electronic_polarisability_Å3_per_formula_unit": 28.6, "static_permittivity_tensor": [[47.9, 5.0, 0.7], [5.0, 40.3, 7.4], [0.7, 7.4, 29.4]], "electronic_permittivity_tensor": [[4.91, 0.16, 0.13], [0.16, 4.67, 0.09], [0.13, 0.09, 4.66]], "born_charges_e": [{"site": "Li1", "mean": 1.14, "tensor": [[1.17, -0.17, 0.02], [0.23, 1.18, 0.01], [-0.05, -0.06, 1.08]]}, {"site": "Li2", "mean": 1.14, "tensor": [[1.19, 0.22, -0.01], [-0.25, 1.22, 0.01], [0.04, 0, 1.03]]}, {"site": "Li3", "mean": 1.1, "tensor": [[1.06, 0.13, -0.02], [-0.25, 1.27, -0.04], [0.06, -0.04, 0.96]]}, {"site": "Nb1", "mean": 6.7, "tensor": [[7.55, -0.27, -0.08], [2.21, 5.95, 0.15], [0.24, 0.16, 6.59]]}, {"site": "Nb2", "mean": 7.42, "tensor": [[7.43, 1.73, 0.13], [-1.52, 7.48, 0.33], [-0.23, 0.47, 7.36]]}, {"site": "Nb3", "mean": 7.55, "tensor": [[7.77, -1.8, 0.31], [1.75, 7.54, 0.25], [0.17, 0.2, 7.34]]}, {"site": "Nb4", "mean": 6.63, "tensor": [[5.95, 1.41, 0.37], [-1.28, 7.16, -0.03], [0.47, 0.02, 6.77]]}, {"site": "O1", "mean": -2.53, "tensor": [[-1.38, -0.68, 0.63], [-0.37, -3.47, 1.82], [0.22, 1.89, -2.75]]}, {"site": "O2", "mean": -2.64, "tensor": [[-1.58, 0.26, -0.26], [0.36, -3.98, 1.8], [-0.22, 1.62, -2.36]]}, {"site": "O3", "mean": -2.69, "tensor": [[-3.61, 0.94, 1.81], [1.05, -1.93, -0.95], [1.7, -0.86, -2.55]]}, {"site": "O4", "mean": -2.85, "tensor": [[-3.27, -1.09, -1.49], [-1.11, -2.49, -1.07], [-1.5, -1.27, -2.79]]}, {"site": "O5", "mean": -2.92, "tensor": [[-3.88, -1.0, -1.86], [-1.06, -2.06, -0.94], [-1.7, -0.89, -2.83]]}, {"site": "O6", "mean": -1.11, "tensor": [[-1.15, 0.67, 0.89], [0.63, -1.02, -0.37], [0.84, -0.44, -1.16]]}, {"site": "O7", "mean": -2.77, "tensor": [[-1.67, -0.09, 0.05], [-0.27, -3.99, 1.77], [0.16, 1.74, -2.64]]}, {"site": "O8", "mean": -2.69, "tensor": [[-1.55, 0.3, -0.27], [0.42, -4.0, 1.85], [-0.16, 1.8, -2.52]]}, {"site": "O9", "mean": -2.82, "tensor": [[-3.62, 0.92, 1.83], [1.02, -1.95, -0.97], [1.79, -1.03, -2.9]]}, {"site": "O10", "mean": -2.78, "tensor": [[-3.26, -1.35, -1.87], [-1.19, -2.43, -1.1], [-1.71, -1.0, -2.65]]}, {"site": "O11", "mean": -2.94, "tensor": [[-3.86, -1.29, -1.78], [-1.5, -2.03, -1.38], [-1.83, -1.15, -2.93]]}, {"site": "O12", "mean": -2.94, "tensor": [[-3.28, 1.15, 1.59], [1.12, -2.47, -1.15], [1.71, -1.16, -3.06]]}], "infrared_active_frequencies_cm-1": [111, 124, 131, 144, 146, 153, 173, 184, 195, 201, 219, 221, 222, 232, 244, 250, 258, 260, 267, 272, 282, 297, 304, 317, 325, 340, 344, 348, 352, 355, 366, 370, 376, 378, 395, 403, 410, 418, 434, 436, 446, 461, 488, 552, 562, 590, 604, 625, 642, 655, 678, 871, 877, 909], "permittivity_that_each_adds": [2.47, 0.87, 4.06, 3.78, 2.09, 1.35, 0.66, 0.45, 2.87, 1.28, 2.05, 0.68, 0.25, 0.85, 0.73, 1.1, 0.39, 0.2, 1.34, 0.21, 0.23, 0.1, 1.03, 0.06, 0.12, 0.22, 0.06, 0.12, 0.39, 0.18, 0.02, 0.11, 0.21, 0.09, 0.13, 0.03, 0.11, 0.01, 0.11, 0.03, 0.01, 0.01, 0.22, 1.23, 0.59, 0.07, 0.49, 0.17, 0.2, 0.26, 0.17, 0.0, 0.0, 0.01], "other_optical_frequencies_cm-1": [], "highest_polar_longitudinal_frequency_cm-1": 918}, "ground_state": {"method": "r²SCAN", "program": "dft", "energy_above_hull_meV_per_atom": 87, "magnetic_order": "antiferromagnetic", "kind_of_order_is_decided_in_this_method": false}, "notes_on_the_results": {"notes": ["Of the 34.4 that the ions add to the mean permittivity, 4.06 comes from the vibration at 131 cm⁻¹ (kinetic energy 60% O and 35% Nb), 3.78 from that at 144 cm⁻¹ (51% O and 45% Nb) and 2.87 from that at 195 cm⁻¹ (56% O and 37% Nb). The lowest vibration that adds 0.1 or more is at 111 cm⁻¹ (55% Nb and 41% O), and adds 2.47. The polar vibrations' mean frequency, weighted by what each adds and taken over inverse squares, is 173 cm⁻¹.", "The lowest optical vibration's kinetic energy is 55% Nb and 41% O, and the highest one's 97% O.", "Where the gap without exact exchange is narrow or closed, as it is here, HSE06's electronic permittivity can be far off.", "A comparison in PBEsol, on the crystal relaxed again, gave no result. In PBEsol the crystal has no gap, so it screens a steady field completely. That relaxation, and any run in PBEsol with phonons or Berry phases, count in this record's times, but not in its values.", "The remaining notes are on the crystal's structure and ground state.", "The crystal's relaxation began in space group R3 with 19 atoms in the primitive cell, and didn't keep that symmetry.", "Against the structure on which the magnetic orders were first compared, the lowest one's relaxation strains the crystal by up to 1.3% and shifts atoms by up to 0.19 Å."]}, "run_times": {"this_property": ["r²SCAN finite-difference Γ-point phonons with their ground state (38 atoms, 60 k-points, spin-polarised): 6.6 h on 16 vCPUs (AMD EPYC).", "r²SCAN single point with Berry-phase polarisation, 115 runs (38 atoms, 112 k-points, spin-polarised): 5.1 to 8.9 min each on 16 vCPUs (AMD EPYC), summing to 13 h.", "HSE06 single point (38 atoms, 24 k-points, spin-polarised): 3.6 min on 16 vCPUs (AMD EPYC).", "HSE06 DFPT permittivity and Born charges with their ground state (38 atoms, 24 k-points, spin-polarised): 1.7 h on 32 vCPUs (AMD EPYC).", "PBEsol single point, 2 runs (spin-polarised): 25 s (38 atoms, 24 k-points) and 83 s (19 atoms, 480 k-points) on 16 vCPUs (AMD EPYC).", "PBEsol relaxation, 2 runs (38 atoms, 54 k-points, spin-polarised, 13 steps): 5.7 to 5.9 min each on 16 vCPUs (AMD EPYC).", "PBEsol relaxation, 2 runs (38 atoms, spin-polarised): 1.9 min (96 k-points, 5 steps) and 4.8 min (240 k-points, 9 steps) on 16 vCPUs (AMD EPYC).", "PBEsol single point (38 atoms, 240 k-points, spin-polarised): 7.0 min on 16 vCPUs (AMD EPYC).", "PBEsol single point (38 atoms, 240 k-points, spin-polarised): 14 min on 32 vCPUs (AMD EPYC).", "PBEsol single point with band energies, 3 runs (19 atoms, 480 k-points, spin-polarised): from 61 s (bands at 63 k-points) to 2.1 min (bands at 595 k-points) on 16 vCPUs (AMD EPYC), summing to 4.3 min.", "Together these used 390 vCPU-hours."]}}